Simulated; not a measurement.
{"material": "In₀.₁₂₅Al₀.₈₇₅N/Al₀.₀₆₂₅Ga₀.₉₃₇₅N on ZnO(0001)", "family": "junctions of wurtzite nitrides and oxides", "design": {"substrate": "ZnO", "face": "0001", "first": "In0.125Al0.875N", "second": "Al0.0625Ga0.9375N"}, "junction": "In₀.₁₂₅Al₀.₈₇₅N/Al₀.₀₆₂₅Ga₀.₉₃₇₅N on ZnO(0001)", "substrate": "ZnO", "face": "0001", "method": "VASP. Each layer is strained to the substrate's lattice and relaxed in r²SCAN+rVV10. Its band edges are HSE06's, plus the shift that spin–orbit coupling gives the valence edge in r²SCAN. A superlattice of the two, relaxed in r²SCAN, lines them up. An alloy's conduction edge is the centre of its lowest unfolded valley.", "check_against_measurements": {"summary": "Against ten measured wurtzite junctions, all with GaN or ZnO as one side, changes in the barrier for holes were worse than predicting none. That comes from ScAlN on GaN, which missed a second-hand value (Jin et al., 2020, as quoted by Lonergan et al., 2026) by 0.79 eV. Our DFT code gives the same barrier within 0.01, and the cause is unchecked. Scandium was left out of these rules after that was seen. The other nine missed by 0.07 on average, where their measured barriers average only 0.11 and none is over 0.25, so they miss the bar too. Of four barriers for electrons, two came out at about half the measured value, and one at over twice it. Larger barriers are unchecked, and the gaps weren't scored.", "properties": {"barrier for electrons": {"bar": "missed, with only four measured junctions against the six needed, which were 0.18 eV off on barriers that average 0.33", "least_change_taken_as_resolved": "0.35 eV"}, "barrier for holes": {"bar": "missed, with an error in a change of 0.25 eV, or 0.09 without one junction with scandium, where predicting no change has 0.17 and the bar is half of that", "least_change_taken_as_resolved": "0.35 eV"}}, "failed": {"barrier for holes, counting one junction with scandium, which was then left out of the family": "an error in a change of 0.25 eV, against a bar of 0.09 and 0.17 for predicting no change"}}, "limits": "The atoms are at rest and the interfaces abrupt. Each layer is taken as coherent and uniform, whether or not it could be grown so. This method's gaps are mostly too small, by up to about 0.3 eV in cubic III–V compounds, 0.5 in cubic II–VI ones and 0.9 in ZnO, so it can close a narrow gap that is really open. On this polar face the layers' polarisation gives them fields. The barriers are the steps at the interfaces, without those. An alloy's small cell can split its top valence bands without any strain, which lifts its valence edge. The small cell also mixes the valleys, so the conduction edge can lie 0.3 eV above the cell's lowest level, and is then uncertain by about 0.1. The line-up is the mean over two cuts of the alloy's cell, of which the first is shown.", "definition": "A barrier is the step in energy that a carrier meets in passing from the first layer into the second, as the mean of the superlattice's two interfaces. For electrons it is the second layer's conduction edge less the first's, and for holes the first layer's valence edge less the second's.", "barriers_eV": {"HSE06": {"electrons": -0.618, "holes": -0.392}, "HSE06 with spin–orbit coupling": {"electrons": -0.618, "holes": -0.393}}, "alignment_as_calculated": "of type I, with both carriers in the second layer", "fields_along_0001_in_the_superlattices_layers_MV_per_cm": [4.4, -3.5], "first_layer": {"material": "In0.125Al0.875N", "cell": "one special quasirandom structure of 32 atoms", "unstrained_a_by_Vegards_law_A": 3.157, "mean_strain_in_plane_percent": 2.25, "strain_along_growth_axis_percent": -1.27, "mean_tensile_stress_in_plane_GPa": 9.3, "mean_bond_lengths_A": {"Al–N": 1.923, "In–N": 2.114}, "band_gap_eV": {"HSE06": 4.151, "HSE06 with spin–orbit coupling": 4.152}, "HSE06_valleys_above_conduction_edge_eV": {"Γ": [0.0], "U": [1.63, 1.62, 1.63], "K": [2.1], "M": [2.22, 2.2, 2.22]}, "r2SCAN_splitting_of_top_two_valence_bands_by_strain_and_the_cells_low_symmetry_eV": 0.191, "structure_before_relaxing": {"cell_A": [[6.456, 0.0, 0.0], [-3.228, 5.591, 0.0], [0.0, 0.0, 9.992]], "symbols": ["In", "N", "Al", "N", "Al", "N", "Al", "N", "Al", "N", "In", "N", "Al", "N", "Al", "N", "Al", "N", "Al", "N", "Al", "N", "Al", "N", "Al", "N", "Al", "N", "Al", "N", "Al", "N"], "positions_A": [[0.0, 1.864, 1.249], [0.0, 1.864, 3.122], [1.614, 0.932, 3.747], [1.614, 0.932, 0.624], [0.0, 1.864, 6.245], [0.0, 1.864, 8.118], [1.614, 0.932, 8.743], [1.614, 0.932, 5.62], [-1.614, 4.659, 1.249], [-1.614, 4.659, 3.122], [0.0, 3.727, 3.747], [0.0, 3.727, 0.624], [-1.614, 4.659, 6.245], [-1.614, 4.659, 8.118], [0.0, 3.727, 8.743], [0.0, 3.727, 5.62], [3.228, 1.864, 1.249], [3.228, 1.864, 3.122], [4.842, 0.932, 3.747], [4.842, 0.932, 0.624], [3.228, 1.864, 6.245], [3.228, 1.864, 8.118], [4.842, 0.932, 8.743], [4.842, 0.932, 5.62], [1.614, 4.659, 1.249], [1.614, 4.659, 3.122], [3.228, 3.727, 3.747], [3.228, 3.727, 0.624], [1.614, 4.659, 6.245], [1.614, 4.659, 8.118], [3.228, 3.727, 8.743], [3.228, 3.727, 5.62]]}, "structure_after_relaxing": {"cell_A": [[6.456, 0.0, 0.0], [-3.228, 5.591, 0.0], [0.0, 0.0, 9.997]], "symbols": ["In", "N", "Al", "N", "Al", "N", "Al", "N", "Al", "N", "In", "N", "Al", "N", "Al", "N", "Al", "N", "Al", "N", "Al", "N", "Al", "N", "Al", "N", "Al", "N", "Al", "N", "Al", "N"], "positions_A": [[-0.0, 1.847, 1.171], [-0.0, 1.72, 3.304], [1.617, 0.917, 3.767], [1.757, 0.868, 0.563], [-0.0, 1.837, 6.267], [-0.0, 1.846, 8.188], [1.643, 0.923, 8.682], [1.625, 0.913, 5.688], [-1.621, 4.681, 1.166], [-1.744, 4.746, 3.072], [0.0, 3.767, 3.75], [0.0, 3.879, 0.586], [-1.636, 4.656, 6.276], [-1.64, 4.657, 8.162], [-0.0, 3.75, 8.668], [-0.0, 3.726, 5.89], [3.228, 1.851, 1.213], [3.228, 1.861, 3.162], [4.839, 0.917, 3.767], [4.699, 0.868, 0.563], [3.228, 1.867, 6.214], [3.228, 1.877, 8.111], [4.813, 0.923, 8.682], [4.831, 0.913, 5.688], [1.621, 4.681, 1.166], [1.744, 4.746, 3.072], [3.228, 3.748, 3.699], [3.228, 3.714, 0.634], [1.636, 4.656, 6.276], [1.64, 4.657, 8.162], [3.228, 3.716, 8.721], [3.228, 3.729, 5.633]]}}, "second_layer": {"material": "Al0.0625Ga0.9375N", "cell": "one special quasirandom structure of 32 atoms", "unstrained_a_by_Vegards_law_A": 3.177, "mean_strain_in_plane_percent": 1.61, "strain_along_growth_axis_percent": -0.73, "mean_tensile_stress_in_plane_GPa": 7.0, "mean_bond_lengths_A": {"Al–N": 1.912, "Ga–N": 1.963}, "band_gap_eV": {"HSE06": 3.141, "HSE06 with spin–orbit coupling": 3.141}, "HSE06_valleys_above_conduction_edge_eV": {"Γ": [0.0], "U": [2.23, 2.23, 2.23], "M": [2.93, 2.93, 2.93], "K": [3.29]}, "r2SCAN_splitting_of_top_two_valence_bands_by_strain_and_the_cells_low_symmetry_eV": 0.094, "structure_before_relaxing": {"cell_A": [[6.456, 0.0, 0.0], [-3.228, 5.591, 0.0], [0.0, 0.0, 10.238]], "symbols": ["Al", "N", "Ga", "N", "Ga", "N", "Ga", "N", "Ga", "N", "Ga", "N", "Ga", "N", "Ga", "N", "Ga", "N", "Ga", "N", "Ga", "N", "Ga", "N", "Ga", "N", "Ga", "N", "Ga", "N", "Ga", "N"], "positions_A": [[0.0, 1.864, 1.28], [0.0, 1.864, 3.199], [1.614, 0.932, 3.839], [1.614, 0.932, 0.64], [0.0, 1.864, 6.399], [0.0, 1.864, 8.318], [1.614, 0.932, 8.958], [1.614, 0.932, 5.759], [-1.614, 4.659, 1.28], [-1.614, 4.659, 3.199], [0.0, 3.727, 3.839], [0.0, 3.727, 0.64], [-1.614, 4.659, 6.399], [-1.614, 4.659, 8.318], [0.0, 3.727, 8.958], [0.0, 3.727, 5.759], [3.228, 1.864, 1.28], [3.228, 1.864, 3.199], [4.842, 0.932, 3.839], [4.842, 0.932, 0.64], [3.228, 1.864, 6.399], [3.228, 1.864, 8.318], [4.842, 0.932, 8.958], [4.842, 0.932, 5.759], [1.614, 4.659, 1.28], [1.614, 4.659, 3.199], [3.228, 3.727, 3.839], [3.228, 3.727, 0.64], [1.614, 4.659, 6.399], [1.614, 4.659, 8.318], [3.228, 3.727, 8.958], [3.228, 3.727, 5.759]]}, "structure_after_relaxing": {"cell_A": [[6.456, 0.0, 0.0], [-3.228, 5.591, 0.0], [0.0, 0.0, 10.261]], "symbols": ["Al", "N", "Ga", "N", "Ga", "N", "Ga", "N", "Ga", "N", "Ga", "N", "Ga", "N", "Ga", "N", "Ga", "N", "Ga", "N", "Ga", "N", "Ga", "N", "Ga", "N", "Ga", "N", "Ga", "N", "Ga", "N"], "positions_A": [[0.0, 1.864, 1.266], [0.0, 1.864, 3.167], [1.608, 0.935, 3.824], [1.578, 0.953, 0.674], [0.0, 1.864, 6.4], [0.0, 1.864, 8.352], [1.612, 0.933, 8.974], [1.612, 0.933, 5.781], [-1.613, 4.66, 1.267], [-1.614, 4.659, 3.221], [-0.0, 3.721, 3.824], [0.0, 3.686, 0.674], [-1.612, 4.66, 6.398], [-1.611, 4.661, 8.357], [-0.0, 3.725, 8.974], [-0.0, 3.725, 5.781], [3.228, 1.863, 1.267], [3.228, 1.864, 3.221], [4.848, 0.935, 3.824], [4.878, 0.953, 0.674], [3.228, 1.862, 6.398], [3.228, 1.86, 8.357], [4.844, 0.933, 8.974], [4.844, 0.933, 5.781], [1.613, 4.66, 1.267], [1.614, 4.659, 3.221], [3.228, 3.727, 3.833], [3.228, 3.727, 0.655], [1.612, 4.66, 6.398], [1.611, 4.661, 8.357], [3.228, 3.727, 8.964], [3.228, 3.727, 5.79]]}}, "superlattice_before_relaxing": {"cell_A": [[6.456, 0.0, 0.0], [-3.228, 5.591, 0.0], [0.0, 0.0, 30.388]], "symbols": ["In", "N", "Al", "N", "Al", "N", "Al", "N", "Al", "N", "In", "N", "Al", "N", "Al", "N", "Al", "N", "Al", "N", "Al", "N", "Al", "N", "Al", "N", "Al", "N", "Al", "N", "Al", "N", "In", "N", "Al", "N", "Al", "N", "In", "N", "Al", "N", "Al", "N", "Al", "N", "Al", "N", "Al", "N", "Ga", "N", "Ga", "N", "Ga", "N", "Ga", "N", "Ga", "N", "Ga", "N", "Ga", "N", "Ga", "N", "Ga", "N", "Ga", "N", "Ga", "N", "Ga", "N", "Ga", "N", "Ga", "N", "Ga", "N", "Al", "N", "Ga", "N", "Ga", "N", "Ga", "N", "Ga", "N", "Ga", "N", "Ga", "N", "Ga", "N"], "positions_A": [[-0.0, 1.847, 1.171], [-0.0, 1.72, 3.304], [1.617, 0.917, 3.767], [1.757, 0.868, 0.563], [-0.0, 1.837, 6.267], [-0.0, 1.846, 8.188], [1.643, 0.923, 8.682], [1.625, 0.913, 5.688], [-1.621, 4.681, 1.166], [-1.744, 4.746, 3.072], [0.0, 3.767, 3.75], [-0.0, 3.879, 0.586], [-1.636, 4.656, 6.276], [-1.64, 4.657, 8.162], [-0.0, 3.75, 8.668], [-0.0, 3.726, 5.89], [3.228, 1.851, 1.213], [3.228, 1.861, 3.162], [4.839, 0.917, 3.767], [4.699, 0.868, 0.563], [3.228, 1.867, 6.214], [3.228, 1.877, 8.111], [4.813, 0.923, 8.682], [4.831, 0.913, 5.688], [1.621, 4.681, 1.166], [1.744, 4.746, 3.072], [3.228, 3.748, 3.699], [3.228, 3.714, 0.634], [1.636, 4.656, 6.276], [1.64, 4.657, 8.162], [3.228, 3.716, 8.721], [3.228, 3.729, 5.633], [-0.0, 1.847, 11.168], [-0.0, 1.72, 13.301], [1.617, 0.917, 13.764], [1.757, 0.868, 10.56], [-1.621, 4.681, 11.163], [-1.744, 4.746, 13.07], [0.0, 3.767, 13.747], [-0.0, 3.879, 10.584], [3.228, 1.851, 11.21], [3.228, 1.861, 13.16], [4.839, 0.917, 13.764], [4.699, 0.868, 10.56], [1.621, 4.681, 11.163], [1.744, 4.746, 13.07], [3.228, 3.748, 13.696], [3.228, 3.714, 10.632], [0.0, 1.864, 16.262], [0.0, 1.864, 18.163], [1.608, 0.935, 18.82], [1.578, 0.953, 15.67], [0.0, 1.864, 21.396], [0.0, 1.864, 23.348], [1.612, 0.933, 23.97], [1.612, 0.933, 20.777], [-1.613, 4.66, 16.263], [-1.614, 4.659, 18.217], [-0.0, 3.721, 18.82], [0.0, 3.686, 15.67], [-1.612, 4.66, 21.394], [-1.611, 4.661, 23.353], [0.0, 3.725, 23.97], [0.0, 3.725, 20.777], [3.228, 1.863, 16.263], [3.228, 1.864, 18.217], [4.848, 0.935, 18.82], [4.878, 0.953, 15.67], [3.228, 1.862, 21.394], [3.228, 1.86, 23.353], [4.844, 0.933, 23.97], [4.844, 0.933, 20.777], [1.613, 4.66, 16.263], [1.614, 4.659, 18.217], [3.228, 3.727, 18.829], [3.228, 3.727, 15.651], [1.612, 4.66, 21.394], [1.611, 4.661, 23.353], [3.228, 3.727, 23.96], [3.228, 3.727, 20.786], [0.0, 1.864, 26.523], [0.0, 1.864, 28.424], [1.608, 0.935, 29.081], [1.578, 0.953, 25.931], [-1.613, 4.66, 26.524], [-1.614, 4.659, 28.478], [-0.0, 3.721, 29.081], [0.0, 3.686, 25.931], [3.228, 1.863, 26.524], [3.228, 1.864, 28.478], [4.848, 0.935, 29.081], [4.878, 0.953, 25.931], [1.613, 4.66, 26.524], [1.614, 4.659, 28.478], [3.228, 3.727, 29.09], [3.228, 3.727, 25.912]]}, "superlattice_after_relaxing": {"cell_A": [[6.456, 0.0, 0.0], [-3.228, 5.591, 0.0], [0.0, 0.0, 30.388]], "symbols": ["In", "N", "Al", "N", "Al", "N", "Al", "N", "Al", "N", "In", "N", "Al", "N", "Al", "N", "Al", "N", "Al", "N", "Al", "N", "Al", "N", "Al", "N", "Al", "N", "Al", "N", "Al", "N", "In", "N", "Al", "N", "Al", "N", "In", "N", "Al", "N", "Al", "N", "Al", "N", "Al", "N", "Al", "N", "Ga", "N", "Ga", "N", "Ga", "N", "Ga", "N", "Ga", "N", "Ga", "N", "Ga", "N", "Ga", "N", "Ga", "N", "Ga", "N", "Ga", "N", "Ga", "N", "Ga", "N", "Ga", "N", "Ga", "N", "Al", "N", "Ga", "N", "Ga", "N", "Ga", "N", "Ga", "N", "Ga", "N", "Ga", "N", "Ga", "N"], "positions_A": [[0.0, 1.849, 1.198], [0.0, 1.726, 3.318], [1.617, 0.923, 3.784], [1.754, 0.87, 0.585], [-0.0, 1.84, 6.275], [0.0, 1.85, 8.182], [1.643, 0.926, 8.682], [1.625, 0.917, 5.69], [-1.625, 4.687, 1.196], [-1.746, 4.753, 3.087], [-0.0, 3.774, 3.766], [-0.0, 3.885, 0.634], [-1.636, 4.659, 6.282], [-1.64, 4.66, 8.156], [-0.0, 3.755, 8.67], [-0.0, 3.73, 5.892], [3.228, 1.856, 1.227], [3.228, 1.866, 3.167], [4.839, 0.923, 3.784], [4.702, 0.87, 0.585], [3.228, 1.871, 6.224], [3.228, 1.881, 8.107], [4.813, 0.926, 8.682], [4.831, 0.917, 5.69], [1.625, 4.687, 1.196], [1.745, 4.753, 3.087], [3.228, 3.752, 3.718], [3.228, 3.724, 0.661], [1.636, 4.659, 6.282], [1.64, 4.66, 8.156], [3.228, 3.72, 8.723], [3.228, 3.732, 5.637], [0.0, 1.851, 11.157], [0.0, 1.722, 13.272], [1.615, 0.921, 13.746], [1.758, 0.87, 10.548], [-1.62, 4.684, 11.159], [-1.742, 4.747, 13.054], [-0.0, 3.767, 13.742], [-0.0, 3.884, 10.571], [3.228, 1.852, 11.202], [3.228, 1.862, 13.137], [4.841, 0.921, 13.746], [4.698, 0.87, 10.548], [1.62, 4.684, 11.159], [1.742, 4.747, 13.054], [3.228, 3.748, 13.675], [3.228, 3.717, 10.621], [0.0, 1.833, 16.276], [0.0, 1.835, 18.181], [1.611, 0.928, 18.83], [1.59, 0.936, 15.655], [0.0, 1.86, 21.388], [-0.0, 1.862, 23.344], [1.608, 0.931, 23.959], [1.615, 0.929, 20.789], [-1.635, 4.66, 16.302], [-1.628, 4.654, 18.252], [0.0, 3.705, 18.801], [0.0, 3.685, 15.863], [-1.607, 4.654, 21.387], [-1.608, 4.659, 23.351], [-0.0, 3.72, 23.96], [0.0, 3.717, 20.772], [3.228, 1.863, 16.251], [3.228, 1.859, 18.22], [4.845, 0.928, 18.83], [4.866, 0.936, 15.655], [3.228, 1.853, 21.399], [3.228, 1.855, 23.359], [4.848, 0.931, 23.959], [4.841, 0.929, 20.789], [1.635, 4.66, 16.302], [1.628, 4.654, 18.252], [3.228, 3.714, 18.854], [3.228, 3.727, 15.598], [1.608, 4.654, 21.387], [1.608, 4.659, 23.351], [3.228, 3.727, 23.935], [3.228, 3.718, 20.809], [-0.0, 1.866, 26.519], [-0.0, 1.872, 28.438], [1.636, 0.93, 29.029], [1.573, 0.953, 25.925], [-1.617, 4.657, 26.493], [-1.621, 4.656, 28.447], [-0.0, 3.752, 29.055], [-0.0, 3.683, 25.926], [3.228, 1.869, 26.48], [3.228, 1.879, 28.426], [4.82, 0.93, 29.029], [4.883, 0.953, 25.925], [1.616, 4.657, 26.493], [1.621, 4.656, 28.447], [3.228, 3.724, 29.07], [3.228, 3.731, 25.885]]}, "run_times": ["r²SCAN+rVV10 relaxation of a strained layer in VASP, 2 runs (32 atoms): 864 to 1,230 s each on 16 vCPUs (AMD EPYC, Intel Xeon).", "r²SCAN and HSE06 levels of a strained layer in VASP, 2 runs (32 atoms): 942 to 3,445 s each on 16 vCPUs (AMD EPYC).", "r²SCAN levels of a strained layer, without and with spin–orbit coupling, in VASP, 2 runs (32 atoms): 377 to 830 s each on 16 vCPUs (Intel Xeon).", "r²SCAN relaxation of the superlattice in VASP, 2 runs (96 atoms): 2,647 to 3,234 s each on 60 vCPUs (AMD EPYC)."]}